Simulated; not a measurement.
{"material": "amorphous Si₄₀Sr₄₀B₂₀ oxide", "family": "silicate glasses and oxynitrides", "design": {"base": "Si", "second": "B", "second_percent": 20, "third": "Sr", "third_percent": 40, "fourth": null, "fourth_percent": 0, "nitrogen": 0}, "nominal_atomic_percent": {"B": 8.0, "O": 60.0, "Si": 16.0, "Sr": 16.0}, "method": "One cell of this glass, which learned potentials quenched from the melt and DFT then relaxed. One cell's values scatter about the glass's. Springs kept the hot anions from pairing. So fast a quench leaves more disorder than a real glass has, and the composition may really crystallise or unmix. VASP then calculated the cells in r²SCAN+rVV10 at one k-point, without spin. A cell counts as relaxed if no force is over 0.15 eV/Å. A learned potential proposes how the ions follow a strain or a field, and directions in which it slides are pinned. That can leave one cell's modulus a fifth too high. The moduli are Voigt's averages, an upper bound. Neighbours are counted within 1.32 times the cation's usual distance to its three nearest anions, and their means are over the cations. The mean bond length averages each kind of bond's median. The formation energy is from the elements' crystals and molecules, whose runs had their own cutoff and k-meshes, with no correction. The electrons' responses are plain r²SCAN's. The spectrum is of independent electrons on a finer mesh, with the empty bands raised by HSE06's shift. Tauc's line is fitted where α is 30,000 to 200,000 per cm, and no gap is given where it ends well below the cells' lowest transitions. The index is at 633 nm, from ε∞ in a finite field, with that spectrum's dispersion.", "check_against_measurements": {"summary": "Against measurements on dense films and bulk glasses of oxides and oxynitrides, this method's mean error, and its root-mean-square error in a change, were: density 1% low and 5% (45 cases); Young's modulus 18% low and 21% (29 cases); index 1% high and 3% (34 cases); dielectric constant κ 3% low and 37% (76 cases); Tauc gap 13% low and 23% (31 cases, and 1 with no value). Over amorphous materials of all sorts, they were 1% high and 2% for 50 bond lengths, and 1% high and 13% for 53 coordination numbers. No formation energy or thermal conductivity was compared.", "properties": {"density": {"bar": "met", "least_change_taken_as_resolved": "12%"}, "Young's modulus": {"bar": "missed, with an error in a change of 21% (23% among films), against a bar of 11% and 64% for predicting no change", "least_change_taken_as_resolved": "26%"}, "refractive index": {"bar": "missed, with an error in a change of 4.1% among films, against a bar of 3.5% and 19% for predicting no change", "least_change_taken_as_resolved": "7%"}, "dielectric constant κ": {"bar": "missed, with an error in a change of 37% (45% among films), against a bar of 15% and 90% for predicting no change", "least_change_taken_as_resolved": "57%"}, "Tauc gap": {"bar": "missed, with an error in a change of 23%, against a bar of 9% and 39% for predicting no change", "least_change_taken_as_resolved": "26%"}, "mean bond length": {"bar": "missed, with an error in a change of 2.7% among films, against a bar of 2% and 22% for predicting no change", "least_change_taken_as_resolved": "4%"}, "mean coordination number": {"bar": "missed, with an error in a change of 13% (15% among films), against a bar of 10% and 69% for predicting no change", "least_change_taken_as_resolved": "17%"}}}, "atoms_in_the_cell": {"B": 8, "O": 60, "Si": 16, "Sr": 16}, "density_g_per_cm3": 3.478, "youngs_modulus_gpa": 63.886, "mean_coordination": 5.05, "mean_bond_length_angstrom": 2.136, "formation_energy_ev_per_atom": -3.089, "static_dielectric_constant": 8.521, "refractive_index": 1.632, "tauc_gap_ev": 6.218, "bulk_modulus_gpa": 55.386, "shear_modulus_gpa": 24.426, "electronic_dielectric_constant": 2.623, "hse06_gap_between_levels_at_gamma_ev": 5.636, "failures": [], "structure_from_the_learned_potential": {"cubic_cell_side_angstrom": 11.188, "positions_angstrom": {"B": [[5.255, 2.669, 6.043], [5.932, 0.327, 2.76], [8.607, 1.383, 10.398], [7.628, 1.439, 1.464], [6.662, 10.258, 4.87], [7.289, 6.103, 3.16], [10.845, 8.398, 8.139], [11.121, 3.837, 5.564]], "O": [[5.615, 2.036, 7.158], [4.007, 10.646, 8.318], [8.095, 5.401, 2.308], [1.159, 1.234, 7.455], [7.49, 7.292, 10.266], [1.748, 1.67, 1.644], [7.339, 5.927, 4.505], [4.739, 8.993, 2.266], [7.308, 9.23, 4.047], [5.741, 11.147, 4.03], [10.992, 5.108, 8.367], [2.375, 3.815, 0.864], [0.961, 0.902, 4.731], [3.741, 2.611, 5.842], [10.917, 9.662, 8.535], [7.395, 7.248, 7.465], [11.127, 3.371, 2.383], [3.763, 6.372, 10.7], [3.078, 10.582, 0.484], [1.441, 2.056, 10.087], [8.561, 0.303, 9.589], [5.782, 9.759, 5.934], [5.928, 3.442, 5.188], [10.356, 4.769, 5.031], [5.575, 6.124, 8.765], [3.817, 1.807, 11.079], [1.517, 9.969, 2.646], [10.186, 7.512, 9.06], [1.368, 3.936, 5.689], [8.76, 8.947, 1.748], [5.404, 4.36, 10.693], [6.294, 6.898, 2.545], [8.705, 1.103, 0.636], [0.498, 10.269, 0.241], [3.453, 5.102, 4.894], [10.268, 5.661, 10.989], [7.139, 0.304, 2.135], [4.823, 0.815, 2.021], [4.064, 8.157, 7.124], [9.654, 7.728, 3.942], [3.106, 9.789, 5.288], [10.148, 0.214, 6.24], [1.623, 5.154, 2.885], [3.775, 6.499, 2.732], [5.636, 11.008, 10.829], [3.013, 8.543, 9.463], [7.662, 11.057, 5.591], [0.114, 7.884, 6.962], [4.805, 7.713, 4.701], [3.533, 4.608, 8.609], [10.63, 2.707, 6.185], [7.146, 2.676, 1.666], [1.319, 6.632, 9.781], [2.694, 3.01, 3.478], [1.789, 7.082, 4.684], [2.035, 8.139, 0.684], [8.669, 2.674, 10.004], [9.688, 10.252, 3.943], [5.747, 8.75, 9.035], [9.169, 1.52, 4.06]], "Si": [[1.52, 3.526, 2.315], [4.229, 9.084, 8.503], [4.379, 8.97, 5.691], [2.531, 7.389, 10.536], [2.256, 2.279, 0.236], [6.688, 7.344, 8.888], [4.41, 0.346, 0.45], [9.11, 0.234, 4.967], [2.602, 6.093, 3.78], [0.265, 1.225, 6.122], [1.761, 9.736, 1.097], [4.523, 5.263, 9.708], [4.913, 7.651, 3.052], [2.799, 3.604, 4.987], [8.788, 8.964, 3.355], [10.916, 6.132, 9.615]], "Sr": [[1.592, 10.794, 9.246], [6.631, 0.02, 8.028], [10.498, 5.942, 2.366], [3.445, 2.147, 8.308], [3.071, 0.366, 3.733], [9.579, 9.426, 10.613], [10.765, 0.815, 2.296], [5.651, 5.815, 6.194], [10.702, 2.78, 8.766], [4.871, 3.716, 1.688], [9.276, 6.689, 6.101], [7.905, 4.742, 11.091], [6.528, 8.951, 0.704], [0.723, 9.228, 4.885], [1.847, 6.144, 7.151], [8.148, 3.558, 4.024]]}}, "structure_relaxed_by_dft": {"cubic_cell_side_angstrom": 11.143, "positions_angstrom": {"B": [[5.286, 2.662, 6.018], [5.899, 0.332, 2.773], [8.56, 1.374, 10.356], [7.605, 1.428, 1.481], [6.616, 10.209, 4.874], [7.258, 6.113, 3.149], [10.81, 8.367, 8.1], [11.098, 3.845, 5.512]], "O": [[5.639, 2.032, 7.141], [3.985, 10.614, 8.294], [8.073, 5.425, 2.292], [1.178, 1.248, 7.388], [7.524, 7.321, 10.241], [1.728, 1.662, 1.616], [7.314, 5.942, 4.496], [4.699, 9.022, 2.301], [7.252, 9.183, 4.034], [5.695, 11.115, 4.047], [10.942, 5.071, 8.293], [2.361, 3.809, 0.839], [0.943, 0.917, 4.66], [3.774, 2.605, 5.803], [10.845, 9.64, 8.476], [7.388, 7.283, 7.439], [11.058, 3.345, 2.369], [3.799, 6.376, 10.652], [3.057, 10.524, 0.499], [1.417, 2.048, 10.015], [8.547, 0.296, 9.539], [5.739, 9.702, 5.939], [5.962, 3.442, 5.165], [10.349, 4.79, 4.974], [5.646, 6.063, 8.766], [3.791, 1.784, 11.006], [1.472, 9.889, 2.643], [10.185, 7.474, 9.042], [1.39, 3.91, 5.647], [8.708, 8.908, 1.738], [5.377, 4.313, 10.687], [6.238, 6.889, 2.538], [8.665, 1.077, 0.639], [0.478, 10.217, 0.226], [3.467, 5.084, 4.84], [10.234, 5.588, 10.937], [7.111, 0.297, 2.158], [4.801, 0.829, 2.015], [4.034, 8.102, 7.13], [9.619, 7.697, 3.926], [3.051, 9.74, 5.306], [10.107, 0.235, 6.217], [1.615, 5.108, 2.872], [3.718, 6.524, 2.686], [5.626, 10.957, 10.794], [2.964, 8.523, 9.446], [7.624, 10.996, 5.596], [0.131, 7.84, 6.931], [4.749, 7.674, 4.696], [3.555, 4.612, 8.555], [10.581, 2.718, 6.126], [7.125, 2.666, 1.688], [1.34, 6.537, 9.741], [2.707, 2.975, 3.438], [1.753, 7.044, 4.662], [1.998, 8.073, 0.695], [8.597, 2.669, 9.971], [9.632, 10.208, 3.939], [5.701, 8.7, 9.047], [9.103, 1.512, 4.023]], "Si": [[1.506, 3.482, 2.293], [4.194, 9.05, 8.5], [4.331, 8.921, 5.699], [2.519, 7.337, 10.499], [2.237, 2.279, 0.206], [6.694, 7.338, 8.874], [4.385, 0.34, 0.448], [9.058, 0.242, 4.954], [2.581, 6.068, 3.751], [0.27, 1.24, 6.065], [1.732, 9.675, 1.091], [4.539, 5.235, 9.68], [4.864, 7.649, 3.046], [2.819, 3.578, 4.944], [8.736, 8.927, 3.345], [10.886, 6.07, 9.567]], "Sr": [[1.557, 10.764, 9.195], [6.612, 0.011, 8.014], [10.481, 5.951, 2.35], [3.45, 2.139, 8.254], [3.053, 0.311, 3.698], [9.513, 9.365, 10.555], [10.712, 0.782, 2.281], [5.646, 5.809, 6.187], [10.624, 2.749, 8.71], [4.858, 3.675, 1.722], [9.245, 6.673, 6.07], [7.868, 4.735, 11.05], [6.481, 8.904, 0.717], [0.68, 9.176, 4.871], [1.85, 6.111, 7.106], [8.174, 3.583, 3.997]]}}, "run_times": ["melt and quench on the learned potential PET-MAD-S 1.6 (with VASP's single points, to correct its pressure), 6 runs (100 atoms): 6,769 to 8,503 s each on 4 vCPUs (AMD EPYC).", "r²SCAN+rVV10 relaxation in VASP, 6 runs (100 atoms): 274 to 1,514 s each on 16 vCPUs (AMD EPYC, Intel Xeon).", "r²SCAN response to a field in VASP, 4 runs (100 atoms): 873 to 2,638 s each on 16 vCPUs (AMD EPYC, Intel Xeon).", "r²SCAN+rVV10 force constants in VASP, 4 runs (100 atoms): 446 to 842 s each on 16 vCPUs (AMD EPYC, Intel Xeon).", "r²SCAN+rVV10 elastic constants in VASP, 6 runs (100 atoms): 1,023 to 1,268 s each on 16 vCPUs (AMD EPYC).", "HSE06 levels in VASP, 4 runs (100 atoms): 162 to 243 s each on 16 vCPUs (AMD EPYC, Intel Xeon).", "r²SCAN optical spectrum in VASP, 4 runs (100 atoms): 453 to 1,139 s each on 16 vCPUs (AMD EPYC, Intel Xeon)."]}